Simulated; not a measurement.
{"material": "Re(0001) on CaMoO₄(001) (scheelite structure)", "family": "metal films on oxides and halides", "design": {"metal": "Re(0001)", "substrate": "CaMoO4(001)"}, "interface": "Re(0001) on CaMoO₄(001) (scheelite structure)", "metal_structure": "hcp", "model": "A clean film on a clean face, at 0 K. It is strained to a common cell with at least six of its atoms to a layer, and never to a smaller one or a multiple of that, even where the two lattices match, so it usually meets the face at many different sites. The work of adhesion is the work to part them, or twice the metal's surface energy if that is less. The contact angle follows from it by the Young–Dupré equation.", "method": "r²SCAN+rVV10 with PAW at 450 eV, in the DFT code. The learned potential PET-MAD searched for the face's reconstruction and the film's placing, and DFT relaxed the lowest that it found, with the ceramic's lower half held and the film's outer layers rigid. There is no dipole correction. Each material's crystal and surface energy, and an insulator's band edges, were calculated once beforehand, and aren't among this design's timed runs.", "check_against_measurements": {"summary": "The work of adhesion was compared with published wetting, mostly read at second hand (Harding 1970, Ogino 1973, Li 1992, Gladkikh 2015, and others). Nearly all is of liquid drops, whose works were divided by 0.78, the median ratio of the liquids' measured tensions to the calculated surface energies. On 46 pairs, changes were 0.73 J/m² off, against 0.84 for predicting none, but changes of substrate alone were no better than predicting none, and Fe, Co and Ni on silica came out about 1 J/m² too low. So the least change is supported only for a change of metal. A single contact angle, fitted to all pairs, does better, at 0.60. Pairs that reacted in the laboratory were left out, though some are allowed here, such as Ti on MgO. The angle was not scored, and the height and the barrier are unchecked. Three pairs that were found later, on Y₂O₃ and BaTiO₃, were missed by 0.4 to 0.6 J/m², and leave those figures nearly as they are. Only 16 of the listed crystals were compared, so the rest are unchecked, as are films of Sb, Bi and compounds.", "properties": {"work of adhesion": {"bar": "missed, with an error in a change of 0.73 J/m² where at most 0.45 was allowed, and 73% of signs right where 80% were needed", "least_change_taken_as_resolved": "0.8 J/m²"}}, "failed": {"a work of adhesion's change between two substrates": "an error in a change of 0.68 J/m², against a bar of 0.45 and 0.60 for predicting no change"}}, "known_limit": "The work to part is the strained film's, while the metal's surface energy is the unstrained one. The contact angle, the cap on the work of adhesion and any interface energy therefore mix the two, and may be biased where the strain changes the film's area by over 5%, as it does in this cell. The size of that bias wasn't calculated.", "warnings": ["A barrier below about 1 eV may be no barrier at all, since r²SCAN's Fermi level stops near its own conduction edge, which lies up to 0.8 eV below HSE06's.", "There is no Hubbard U, and no spin unless the metal is a magnet, so electrons that pass to the oxide's cations are poorly described."], "caution": "Some of these results are doubtful; see the notes after them.", "work_of_adhesion_J_per_m2": 1.4, "work_to_part_J_per_m2": 1.4, "work_to_part_before_sides_relax_J_per_m2": 3.47, "work_to_part_by_PET_MAD_J_per_m2": 1.24, "given_back_as_sides_relax_J_per_m2": {"film": 0.26, "ceramic": 1.8}, "contact_angle_degrees": 124, "metal_surface_energy_J_per_m2": 3.21, "ceramic_surface_energy_mean_of_both_faces_J_per_m2": 0.72, "first_layer_above_highest_ceramic_atom_angstrom": 1.05, "first_layer_to_nearest_ceramic_atom": {"Re–O": {"least_angstrom": 2.02, "mean_angstrom": 2.32, "film_atoms": 15, "film_atoms_near_the_least": 11, "near_means_within_angstrom": 0.35}, "Re–Ca": {"least_angstrom": 3.18, "mean_angstrom": 3.67, "film_atoms": 15, "film_atoms_near_the_least": 6, "near_means_within_angstrom": 0.35}, "Re–Mo": {"least_angstrom": 2.55, "mean_angstrom": 3.27, "film_atoms": 15, "film_atoms_near_the_least": 3, "near_means_within_angstrom": 0.35}}, "in_the_top_angstrom_of_a_cell_of_the_bare_face": "2 O and 1 Mo", "area_angstrom2": 108.2, "film_principal_strains": [0.0691, 0.0288], "angle_as_laid_between_film_shortest_in_plane_bond_and_face_shortest_repeat_degrees": 14.0, "k_mesh": [3, 3, 1], "electron_barrier_with_HSE06_edges_eV": 0.61, "ceramic_HSE06_gap_on_its_mesh_eV": 4.86, "barrier_range_over_the_middle_atoms_eV": 0.5, "barrier_definition": "The bulk's HSE06 conduction edge, lined up on the electrostatic potential at the slab's middle atoms, less the slab's r²SCAN+rVV10 Fermi level. The range is the span of those atoms' line-ups. That span is between single sites of a thin, relaxed slab, and isn't the mean's error. In 173 test designs the innermost atoms alone moved the mean by at most about 0.25 eV.", "bulk_HSE06_and_r2SCAN_edges_seconds_on_16_CPUs": 61, "crystals": ["CaMoO₄ is indexed in I41/a, with a = 5.202 Å, c = 11.306 Å, as DFT relaxed it. It started from the Crystallography Open Database's entry 1570754, which PET-MAD relaxed first."], "structure_relaxed_by_PET_MAD": {"cell_angstrom": [[10.404, 0.0, 0.0], [0.0, 10.404, 0.0], [0.0, 0.0, 29.874]], "elements": ["O", "O", "O", "O", "O", "O", "O", "O", "Ca", "Ca", "Ca", "Ca", "Mo", "Mo", "Mo", "Mo", "O", "O", "O", "O", "O", "O", "O", "O", "O", "O", "O", "O", "O", "O", "O", "O", "Ca", "Ca", "Ca", "Ca", "Mo", "Mo", "Mo", "Mo", "O", "O", "O", "O", "O", "O", "O", "O", "O", "O", "O", "O", "O", "O", "O", "O", "Ca", "Ca", "Ca", "Ca", "Mo", "Mo", "Mo", "Mo", "O", "O", "O", "O", "O", "O", "O", "O", "O", "O", "O", "O", "O", "O", "O", "O", "Ca", "Ca", "Ca", "Ca", "Mo", "Mo", "Mo", "Mo", "O", "O", "O", "O", "O", "O", "O", "O", "Re", "Re", "Re", "Re", "Re", "Re", "Re", "Re", "Re", "Re", "Re", "Re", "Re", "Re", "Re", "Re", "Re", "Re", "Re", "Re", "Re", "Re", "Re", "Re", "Re", "Re", "Re", "Re", "Re", "Re", "Re", "Re", "Re", "Re", "Re", "Re", "Re", "Re", "Re", "Re", "Re", "Re", "Re", "Re", "Re", "Re", "Re", "Re", "Re", "Re", "Re", "Re", "Re", "Re", "Re", "Re", "Re", "Re", "Re", "Re"], "positions_angstrom": [[0.867, 3.76, 5.501], [0.867, 8.962, 5.501], [6.069, 3.76, 5.501], [6.069, 8.962, 5.501], [4.338, 1.443, 5.5], [4.338, 6.645, 5.5], [9.54, 1.443, 5.5], [9.54, 6.645, 5.5], [2.602, -0.0, 6.517], [2.602, 5.202, 6.517], [7.804, -0.0, 6.517], [7.804, 5.202, 6.517], [0.002, 2.601, 6.484], [0.002, 7.803, 6.484], [5.204, 2.601, 6.484], [5.204, 7.803, 6.484], [3.912, 3.489, 7.385], [3.912, 8.691, 7.385], [9.114, 3.489, 7.385], [9.114, 8.691, 7.385], [1.293, 1.712, 7.385], [1.293, 6.914, 7.385], [6.495, 1.712, 7.385], [6.495, 6.914, 7.385], [1.252, 4.361, 8.304], [1.252, 9.563, 8.304], [6.454, 4.361, 8.304], [6.454, 9.563, 8.304], [3.952, 0.84, 8.304], [3.952, 6.042, 8.304], [9.154, 0.84, 8.304], [9.154, 6.042, 8.304], [2.602, 2.601, 9.239], [2.602, 7.803, 9.239], [7.804, 2.601, 9.239], [7.804, 7.803, 9.239], [0.001, 10.404, 9.254], [0.001, 5.202, 9.254], [5.203, 10.404, 9.254], [5.203, 5.202, 9.254], [4.408, 3.94, 10.218], [4.408, 9.142, 10.218], [9.61, 3.94, 10.218], [9.61, 9.142, 10.218], [0.794, 1.262, 10.218], [0.794, 6.464, 10.218], [5.996, 1.262, 10.218], [5.996, 6.464, 10.218], [3.43, 1.262, 11.142], [3.374, 6.528, 11.213], [8.594, 1.32, 11.201], [8.638, 6.486, 11.176], [1.809, 3.883, 11.226], [1.784, 9.123, 11.221], [6.987, 3.935, 11.151], [7.037, 9.05, 11.235], [-0.01, 2.605, 12.0], [-0.003, 7.788, 12.144], [5.193, 2.592, 12.129], [5.182, 7.782, 12.04], [2.622, 10.417, 12.096], [2.588, 5.213, 12.113], [7.846, 10.379, 12.092], [7.81, 5.201, 12.072], [3.853, 4.469, 13.095], [3.865, 9.571, 13.052], [9.077, 4.382, 13.028], [9.138, 9.686, 13.1], [1.354, 0.869, 13.022], [1.311, 5.938, 13.115], [6.588, 0.691, 13.105], [6.586, 6.057, 13.038], [1.372, 3.315, 14.799], [1.32, 8.587, 14.424], [6.449, 3.431, 14.056], [6.648, 8.378, 14.699], [3.942, 1.745, 14.109], [3.833, 7.06, 14.429], [9.054, 1.973, 14.646], [9.274, 7.122, 14.378], [0.135, 10.608, 14.849], [-0.115, 5.109, 14.881], [5.217, 10.247, 14.812], [5.281, 5.351, 14.79], [2.806, 2.412, 15.333], [2.451, 7.669, 15.41], [7.619, 2.82, 15.257], [8.218, 8.08, 15.461], [2.093, 0.757, 15.858], [1.652, 6.087, 16.087], [6.499, 1.439, 15.919], [6.136, 6.472, 16.766], [4.023, 3.742, 15.925], [3.828, 8.943, 16.272], [8.273, 4.477, 15.814], [8.809, 9.757, 16.1], [9.4, 1.604, 17.984], [11.373, 3.664, 17.96], [10.755, 6.62, 17.849], [9.963, 9.226, 17.875], [14.213, 3.043, 17.801], [13.306, 5.75, 17.927], [12.916, 8.577, 17.876], [12.114, 0.978, 17.852], [17.008, 2.208, 17.773], [16.215, 4.923, 18.01], [15.481, 7.915, 17.884], [14.844, 0.145, 18.003], [19.035, 4.325, 17.84], [18.31, 7.059, 17.76], [17.817, 9.981, 17.898], [10.54, 0.38, 19.954], [12.601, 2.522, 19.93], [11.866, 5.302, 19.986], [11.21, 8.057, 19.985], [15.376, 1.853, 19.928], [14.626, 4.579, 19.993], [13.964, 7.351, 19.94], [13.267, 10.183, 20.009], [18.123, 1.134, 19.955], [17.493, 3.876, 19.97], [16.742, 6.657, 20.006], [16.083, 9.425, 19.96], [9.808, 3.19, 19.994], [9.122, 5.954, 19.884], [18.812, 8.697, 19.913], [9.332, 1.594, 22.149], [11.413, 3.675, 22.149], [10.72, 6.449, 22.149], [10.026, 9.224, 22.149], [14.188, 2.981, 22.149], [13.494, 5.756, 22.149], [12.8, 8.53, 22.149], [12.107, 0.9, 22.149], [16.962, 2.288, 22.149], [16.268, 5.062, 22.149], [15.575, 7.836, 22.149], [14.881, 0.207, 22.149], [19.043, 4.368, 22.149], [18.349, 7.143, 22.149], [17.656, 9.917, 22.149], [10.488, 0.438, 24.374], [12.569, 2.519, 24.374], [11.876, 5.293, 24.374], [11.182, 8.068, 24.374], [15.344, 1.825, 24.374], [14.65, 4.6, 24.374], [13.956, 7.374, 24.374], [13.263, 10.148, 24.374], [18.118, 1.132, 24.374], [17.424, 3.906, 24.374], [16.731, 6.68, 24.374], [16.037, 9.455, 24.374], [9.795, 3.212, 24.374], [9.101, 5.987, 24.374], [18.812, 8.761, 24.374]]}, "structure_relaxed_by_DFT": {"cell_angstrom": [[10.404, 0.0, 0.0], [0.0, 10.404, 0.0], [0.0, 0.0, 29.874]], "elements": ["O", "O", "O", "O", "O", "O", "O", "O", "Ca", "Ca", "Ca", "Ca", "Mo", "Mo", "Mo", "Mo", "O", "O", "O", "O", "O", "O", "O", "O", "O", "O", "O", "O", "O", "O", "O", "O", "Ca", "Ca", "Ca", "Ca", "Mo", "Mo", "Mo", "Mo", "O", "O", "O", "O", "O", "O", "O", "O", "O", "O", "O", "O", "O", "O", "O", "O", "Ca", "Ca", "Ca", "Ca", "Mo", "Mo", "Mo", "Mo", "O", "O", "O", "O", "O", "O", "O", "O", "O", "O", "O", "O", "O", "O", "O", "O", "Ca", "Ca", "Ca", "Ca", "Mo", "Mo", "Mo", "Mo", "O", "O", "O", "O", "O", "O", "O", "O", "Re", "Re", "Re", "Re", "Re", "Re", "Re", "Re", "Re", "Re", "Re", "Re", "Re", "Re", "Re", "Re", "Re", "Re", "Re", "Re", "Re", "Re", "Re", "Re", "Re", "Re", "Re", "Re", "Re", "Re", "Re", "Re", "Re", "Re", "Re", "Re", "Re", "Re", "Re", "Re", "Re", "Re", "Re", "Re", "Re", "Re", "Re", "Re", "Re", "Re", "Re", "Re", "Re", "Re", "Re", "Re", "Re", "Re", "Re", "Re"], "positions_angstrom": [[0.867, 3.76, 5.501], [0.867, 8.962, 5.501], [6.069, 3.76, 5.501], [6.069, 8.962, 5.501], [4.338, 1.443, 5.5], [4.338, 6.645, 5.5], [9.54, 1.443, 5.5], [9.54, 6.645, 5.5], [2.602, -0.0, 6.517], [2.602, 5.202, 6.517], [7.804, -0.0, 6.517], [7.804, 5.202, 6.517], [0.002, 2.601, 6.484], [0.002, 7.803, 6.484], [5.204, 2.601, 6.484], [5.204, 7.803, 6.484], [3.912, 3.489, 7.385], [3.912, 8.691, 7.385], [9.114, 3.489, 7.385], [9.114, 8.691, 7.385], [1.293, 1.712, 7.385], [1.293, 6.914, 7.385], [6.495, 1.712, 7.385], [6.495, 6.914, 7.385], [1.252, 4.361, 8.304], [1.252, 9.563, 8.304], [6.454, 4.361, 8.304], [6.454, 9.563, 8.304], [3.952, 0.84, 8.304], [3.952, 6.042, 8.304], [9.154, 0.84, 8.304], [9.154, 6.042, 8.304], [2.602, 2.601, 9.239], [2.602, 7.803, 9.239], [7.804, 2.601, 9.239], [7.804, 7.803, 9.239], [0.001, 10.404, 9.254], [0.001, 5.202, 9.254], [5.203, 10.404, 9.254], [5.203, 5.202, 9.254], [4.408, 3.94, 10.218], [4.408, 9.142, 10.218], [9.61, 3.94, 10.218], [9.61, 9.142, 10.218], [0.794, 1.262, 10.218], [0.794, 6.464, 10.218], [5.996, 1.262, 10.218], [5.996, 6.464, 10.218], [3.463, 1.259, 11.043], [3.401, 6.5, 11.136], [8.597, 1.328, 11.118], [8.616, 6.494, 11.1], [1.791, 3.89, 11.162], [1.79, 9.12, 11.126], [6.975, 3.958, 11.089], [7.005, 9.07, 11.161], [-0.035, 2.626, 12.078], [-0.023, 7.792, 12.188], [5.194, 2.593, 12.135], [5.171, 7.785, 12.112], [2.642, 10.413, 11.994], [2.591, 5.207, 12.058], [7.824, 10.4, 12.021], [7.783, 5.231, 12.027], [3.825, 4.429, 13.048], [3.883, 9.631, 12.995], [9.057, 4.415, 12.945], [9.109, 9.69, 12.994], [1.433, 0.921, 12.91], [1.326, 5.951, 13.044], [6.57, 0.71, 13.037], [6.551, 6.064, 12.997], [1.342, 3.355, 14.624], [1.275, 8.607, 14.131], [6.43, 3.439, 13.963], [6.622, 8.432, 14.702], [4.062, 1.877, 14.143], [3.862, 7.033, 14.189], [9.095, 1.971, 14.284], [9.168, 7.006, 14.176], [0.194, 10.667, 14.684], [-0.118, 5.108, 14.811], [5.192, 10.287, 14.819], [5.233, 5.309, 14.746], [2.794, 2.498, 15.252], [2.466, 7.719, 15.115], [7.65, 2.716, 15.046], [8.235, 8.001, 15.358], [2.012, 0.918, 15.767], [1.594, 6.181, 15.864], [6.754, 1.243, 15.753], [6.102, 6.222, 16.712], [3.658, 4.156, 16.078], [3.401, 9.109, 15.97], [8.361, 4.294, 15.7], [9.186, 9.498, 15.788], [9.296, 1.412, 17.874], [11.249, 3.506, 17.834], [10.774, 6.404, 17.792], [9.846, 9.122, 17.74], [14.086, 2.813, 17.719], [13.189, 5.521, 17.539], [12.855, 8.393, 17.735], [12.038, 0.827, 17.796], [16.89, 1.998, 17.624], [16.179, 4.606, 17.92], [15.492, 7.65, 17.799], [14.759, -0.006, 17.884], [19.062, 4.207, 17.699], [18.269, 6.9, 17.631], [17.559, 9.756, 17.85], [10.452, 0.185, 19.843], [12.534, 2.336, 19.847], [11.849, 5.108, 19.812], [11.144, 7.897, 19.828], [15.292, 1.621, 19.807], [14.539, 4.459, 19.835], [13.883, 7.139, 19.762], [13.161, 9.959, 19.854], [18.023, 0.952, 19.831], [17.503, 3.695, 19.816], [16.671, 6.489, 19.845], [16.015, 9.234, 19.852], [9.766, 2.981, 19.861], [9.09, 5.8, 19.78], [18.753, 8.509, 19.783], [9.234, 1.458, 22.018], [11.315, 3.539, 22.018], [10.621, 6.314, 22.018], [9.928, 9.088, 22.018], [14.089, 2.846, 22.018], [13.396, 5.62, 22.018], [12.702, 8.394, 22.018], [12.008, 0.765, 22.018], [16.864, 2.152, 22.018], [16.17, 4.926, 22.018], [15.476, 7.701, 22.018], [14.783, 0.071, 22.018], [18.944, 4.233, 22.018], [18.251, 7.007, 22.018], [17.557, 9.782, 22.018], [10.39, 0.302, 24.243], [12.471, 2.383, 24.243], [11.777, 5.158, 24.243], [11.084, 7.932, 24.243], [15.245, 1.69, 24.243], [14.552, 4.464, 24.243], [13.858, 7.238, 24.243], [13.164, 10.013, 24.243], [18.02, 0.996, 24.243], [17.326, 3.77, 24.243], [16.632, 6.545, 24.243], [15.939, 9.319, 24.243], [9.696, 3.077, 24.243], [9.003, 5.851, 24.243], [18.713, 8.626, 24.243]]}, "notes_on_the_results": {"warnings": ["This interface has reacted: the film has pulled 1 O out of place, breaking each one's shortest bond to the ceramic. So these works are not those of an intact interface.", "The ceramic's top, from which the height is taken, is at its highest O, and 0.87 Å above the bare face's. Of the atoms in its outer 1 Å, 3 of 8 O have risen by 0.13 to 0.87 Å, 4 of 4 Mo have risen by 0.19 to 0.51 Å and 1 of 8 O has sunk by 0.14 Å. The rest have kept their heights within 0.1 Å."]}, "run_times": ["search of a film's placings with PET-MAD (156 atoms): 263 s on 16 vCPUs (AMD EPYC).", "r²SCAN+rVV10 relaxation of a slab, 5 runs (60 to 156 atoms): 41 to 4,649 s each on 16 vCPUs (AMD EPYC, Intel Xeon).", "r²SCAN+rVV10 levels of a slab (156 atoms): 216 s on 16 vCPUs (AMD EPYC)."]}